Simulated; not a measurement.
{"formula": "K2TeI6", "space_group": "P2_1/c", "property": "point defect", "of": {"defect": "K on Te's site"}, "method": {"name": "r²SCAN+rVV10 supercell at one k-point, searched from several starting structures in PBEsol, corrected for its size, and set against HSE06's band edges", "program": "VASP 6.6.1, with our DFT code for the band edges and the permittivity, and pydefect 0.10.1 for the correction"}, "notes": ["Charges from +3 to −3 were calculated, in a supercell of 54 atoms whose images lie 11.4 Å apart. There, at one mean-value k-point, away from Γ, VASP relaxed 24 defect structures with PBEsol, and then, with r²SCAN+rVV10, the best at each charge that the defect held. A relaxation stops, often at its first step in the second functional, once it is predicted to gain under 4 meV more in the first or 8 meV in the second, and that gain is counted. One that runs out of steps may have up to 50 meV left. The size correction (after Kumagai and Oba) uses a static permittivity of 8.2 to 8.8 by axis.", "Each charge's spin was chosen at a k-point that splits degenerate levels, and in PBEsol unless another came close there, so a higher one may be the true one. This K has no valence electron left to give once the defect's charge is −3, so at −1 the further holes are on the host's atoms. Only the nearest neighbours are listed, so longer bonds may be left out.", "The remaining notes are on the crystal's structure and ground state.", "The gap of a halide in r²SCAN+rVV10 is typically 25 to 35% too narrow, by our tests.", "With spin–orbit coupling a gap in r²SCAN+rVV10 is usually too narrow, so it needn't be nearer the real one than the gap without."], "caution": "Some of these results are doubtful; see the notes after them.", "values": {"stable_charges": null, "transition_levels": null, "formation_energy_with_fermi_level_at_valence_band_top_eV": null, "formation_energy_with_fermi_level_in_mid_gap_eV": null}, "structure": {"cell": {"a": 7.889, "b": 8.269, "c": 13.759, "beta": 124.45}, "sites": [["K", "4e", 0.2818, 0.0854, 0.7532], ["Te", "2a", 0, 0, 0], ["I", "4e", 0.1636, 0.0047, 0.2533], ["I", "4e", 0.2307, 0.6976, 0.0382], ["I", "4e", 0.3529, 0.1968, 0.0466]], "relaxed_in": "r²SCAN+rVV10", "starting_structure": "a calculated one from the Materials Project"}, "ground_state": {"method": "r²SCAN+rVV10", "program": "our DFT code", "energy_above_hull_meV_per_atom": 0, "magnetic_order": "none"}, "notes_on_the_results": {"notes": ["The band edges are HSE06's, by our DFT code, 2.2 eV apart. Aligned by the mean electrostatic potential, HSE06's valence-band top lies 0.21 eV below r²SCAN+rVV10's, and its conduction-band bottom 0.15 eV above r²SCAN+rVV10's, whose gap is 1.81 eV with the supercell's settings. These values leave out spin–orbit coupling, which narrows the ground state's gap by 0.24 eV. Unless it is said below, a deep level stays put while those edges move, so its depth changes by that edge's shift.", "The defect's levels aren't settled, since at a charge of +3, +2, +1 and −1 the whole cell rearranged. Started from the same rearrangement, the perfect supercell gains nothing that matters in PBEsol, so the rearrangement is the defect's own, and reaches too far for this cell.", "The study goes on without counting those runs of the defect, so none of the numbers below is settled. That leaves no calculated state at a charge of +3 and +2, though one there may be stable. It may lie far lower, so any formation energy below may be far too high, and any charge beyond those that were calculated is a guess. As the Fermi level rises through the gap, the defect's charge goes from 0 to −1, then −2, then −3. (0/−1) isn't settled: at a charge of 0, its hole might trap itself in so polar a crystal, and no distortion that would trap it was calculated. (−1/−2) isn't settled: it comes out 0.62 eV above the valence-band top and 1.55 eV below the conduction-band bottom, but would move towards the trapped hole's level by as much as that one is too deep. The crossing (−1/−3) doesn't depend on that, and lies 1.20 eV above the valence-band top. (−2/−3) lies 1.78 eV above the valence-band top and 0.39 eV below the conduction-band bottom: its hole traps itself on a pair of I that were 4.53 Å apart. That comes from the closed shell's own orbital, counted from the band edge, which avoids the self-interaction that spreads such a carrier. This level moves with that edge, so HSE06's shift is no part of its depth. It isn't known whether the defect can turn positive.", "At a charge of −3, it has 6 I at 3.29 to 3.34 Å, where Te had 6 I at 2.96 Å. At a charge of −1, it has 6 I at 3.29 to 3.45 Å, where Te had 6 I at 2.96 Å, and 2 I atoms have moved 0.8 to 0.9 Å off their sites, and two I have formed a bond of 2.89 Å. At a charge of −2 the defect has the trapped hole. It is shared by two I, which close from 4.53 to 3.52 Å and hold 47% and 43% of its orbital.", "Formation energy, not settled: 2.72 eV with the Fermi level in mid-gap (4.04 eV or less at the valence-band top and 0.17 eV at the conduction-band bottom), with chemical potentials, counted from the elements at 0 K, of −3.15 eV for K and 0.00 eV for Te, in equilibrium with elemental Te and solid KI from the Materials Project. By these energies the crystal can't form from I₂ at 1000 K and 1 bar (−1.06 eV for I), so the growth that needs the least of that gas is taken, whether or not it is the best.", "At a charge of −2 the defect can capture an electron from the conduction-band bottom, which frees 0.39 eV. Its luminescence isn't settled, since its levels aren't, so these numbers are only for information. The atoms then move, by 12.8 amu^½ Å in mass-weighted distance, and give 0.74 eV to phonons, which is more than that, so it gives off no light. Of that relaxation, 0.09 eV is the correction for the cell's size, mostly for the ions' polarisation beyond it. The motion and its forces are only those within the cell. By the forces that set off that motion, the phonons' mean energy is 10 meV, and so the Huang–Rhys factor is 73. The two states' parabolas cross 0.04 eV up, which is the classical barrier to capture without light. Any error in HSE06's gap passes into these energies.", "At a charge of +3, +2, +1 and −1 at least one starting structure didn't settle, or rearranged the whole cell, and is left out. The spin isn't settled, since with two unpaired electrons the charge of −1 lies only about 0.08 eV higher than with none.", "These further numbers aren't settled. A state at a charge of 0 isn't counted, since this method can't put a further, loosely held hole on the same footing as the trapped first one. States at a charge of +3, +2, +1 and −1 aren't counted, since the whole cell rearranged. If they are counted, then by r²SCAN+rVV10's own states, at +3, +2, +1, 0, −1, −2 and −3, without the trapped one, the metastable (0/−1) lies 0.75 eV above the valence-band top, (+1/−1) lies 0.88 eV above the valence-band top, (−1/−2) lies 1.08 eV below the conduction-band bottom, the uncounted state at a charge of +3 misses being stable by 0.13 eV and the uncounted state at a charge of +2 misses being stable by 0.54 eV.", "The remaining notes are on the crystal's structure and ground state.", "Only estimates put some other structures of this formula higher, so one may still be lower. They rest partly on a stored DFT result in our DFT code's r²SCAN, shifted by a fit to the scale of our DFT code's r²SCAN+rVV10, and partly on a structure that a learned potential relaxed, and DFT didn't.", "The ground state's band edges weren't searched for again with spin–orbit coupling, so its gap with that may be too wide."], "on_the_method": {"known_error": "This sort of defect wasn't checked systematically, but donors' levels deeper than 0.1 eV were 0.4 eV from measured ones on average, and anion vacancies' 0.6 eV; formation energies were 0.5 eV off for Schottky and Frenkel pairs, nearly all in halides, and a like calculation of neutral oxygen vacancies was 0.8 eV off."}}, "run_times": {"this_property": ["Our DFT code, r²SCAN single point (18 atoms, 18 k-points): 20 s on 4 vCPUs (AMD EPYC).", "Our DFT code, r²SCAN single point (18 atoms, 60 k-points): 16 s on 16 vCPUs (AMD EPYC).", "Our DFT code, r²SCAN single point with band energies, 6 runs (18 atoms): from 9 s (36 k-points, bands at 4 k-points) to 25 s (18 k-points, bands at 56 k-points) on 16 vCPUs (AMD EPYC), summing to 86 s.", "Our DFT code, HSE06 single point with band energies (18 atoms, 18 k-points, bands at 4 k-points): 3.4 min on 32 vCPUs (AMD EPYC).", "Our DFT code, r²SCAN DFPT Γ-point phonons, permittivity and Born charges with their ground state (18 atoms, 24 k-points, further k-points of its own for the field's response): 3.5 min on 16 vCPUs (Intel Xeon).", "pydefect, finite-size charge corrections, 37 runs: 2 to 6 s each on 4 vCPUs, summing to 1.7 min.", "Its runs, timed or not, include those on the perfect crystal, and any on an element, but not those behind its hull of competing phases."]}}